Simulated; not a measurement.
{"property": "migration barrier, by several methods", "host": "SrTiO3", "host_structure": "tetragonal", "defect": "interstitial H", "charge": 1, "unpaired_electrons": 0, "definition": "The highest point of the lowest path that was found on which the guest can travel without end in at least one direction, counted from the defect's lowest form (a form is a relaxed local minimum), at a fixed charge and spin. As for diffusion in equilibrium, the path needn't pass through that form, though a guest that starts there has to get out of it first. The guest may take a host atom's site while that atom stays beside it (within 3.3 Å for the lowest form, unless the path has a lower one, and about 4.7 Å on the way, or 0.3 Å more in the larger cell). It leaves out the energy to form the defect, and any trapping at others. That path is r²SCAN's, for travel in all three dimensions, to within about 0.05 eV. A rough first look in r²SCAN tried the charges +1 and −1, and set aside −1, for which it had no lowest form that held its carriers. This one was taken as the only one left. It needn't be the stable one at a given Fermi level.", "in_every_method": "The structures are r²SCAN's, in fixed supercells on the host's r²SCAN lattice, and the other methods' values are at those. A method shares the doubts of those that it builds on. There is no zero-point, thermal or spin–orbit term, and the two functionals have no added dispersion term. The values are for supercells with no spin polarisation, and a state with opposite moments on two parts of the defect can be lower. A charged cell has a uniform background, and no correction, which would nearly cancel in a barrier.", "check_against_measurements": "The only measured barriers of interstitials in oxides were of H, Li and He in TiO₂, SnO₂ and In₂O₃. The methods agreed far better with each other than with those. The search can miss a lower form or path, which no later method would mend, and a measured barrier can include trapping or be along a harder direction.", "methods": [{"method": "r²SCAN", "program": "dft", "how": "Plane-wave PAW DFT, on the host's r²SCAN lattice, with the supercell fixed and all atoms free. Forms were relaxed from many starts and joined by climbing-image elastic bands, in r²SCAN at 420 eV, in 80 sites with one mean-value k-point. The search then went on from its low forms and hops in 270 sites with one mean-value k-point. In all it took 144 relaxations and 106 bands in r²SCAN. r²SCAN's barrier is from single points on the deciding structures, at 520 eV with 2×2×2 k-points. Those runs were made earlier, and aren't among the times below.", "known_error": "It missed 5 measured barriers in oxides by 0.42 eV on average (at worst 1.16 too low).", "barrier_eV": 0.34}, {"method": "HSE06", "program": "dft", "how": "r²SCAN's value, plus the change from r²SCAN to HSE06 in self-consistent single points, in 80 sites at 520 eV with one mean-value k-point.", "known_error": "It missed 5 measured barriers in oxides by 0.44 eV on average (at worst 1.17 too low).", "barrier_eV": 0.35}, {"method": "RPA+ on r²SCAN's orbitals", "program": "dft", "how": "r²SCAN's value, plus the change from r²SCAN to exact exchange with random-phase correlation and a local short-range correction, evaluated once on r²SCAN's orbitals. That is for the whole cell of 80 sites at 500 eV, without the cores' correlation, at the one k-point (½, ½, 0).", "known_error": "It missed 5 measured barriers in oxides by 0.47 eV on average (at worst 1.16 too low). Another k-point moved its change by up to 0.24 eV in a test with a small gap, and by 0.03 or less in four others.", "barrier_eV": 0.44, "each_run_with_its_scf": ["17.1 minutes on 32 vCPUs, with 20 GiB", "18.2 minutes on 32 vCPUs, with 20 GiB"]}, {"method": "RPA+ on HSE06's orbitals", "program": "dft", "how": "HSE06's value, plus the change from HSE06 to exact exchange with random-phase correlation and a local short-range correction, evaluated once on HSE06's orbitals. That is for the whole cell of 80 sites at 500 eV, without the cores' correlation, at the one k-point (½, ½, 0).", "known_error": "It missed 5 measured barriers in oxides by 0.47 eV on average (at worst 1.16 too low). Other k-points moved its change by up to 0.05 eV in five hops in Si and Ge.", "barrier_eV": 0.42, "each_run_with_its_scf": ["18.4 minutes on 32 vCPUs, with 28 GiB", "20.4 minutes on 32 vCPUs, with 28 GiB"]}, {"method": "CCSD(T) embedded in RPA+", "program": "dft", "how": "The value in RPA+ on HSE06's orbitals, plus the change when coupled cluster with singles, doubles and perturbative triples replaces it for 56 electrons on and around 1 H, 3 O, 2 Ti and 2 Sr, in the same cell and at the same k-point. It keeps about 8 to 11 virtual natural orbitals for each occupied one, with an MP2 correction for more. The rest of the crystal stays in RPA+.", "known_error": "It missed 5 measured barriers in oxides by 0.46 eV on average (at worst 1.13 too low). A larger region or more virtual orbitals moved it by up to 0.03 eV in five simple closed-shell hops.", "barrier_eV": 0.43, "each_run_with_its_scf_and_rpa": ["52.0 minutes on 32 vCPUs, with 31 GiB", "48.9 minutes on 32 vCPUs, with 32 GiB"]}], "warnings_in_those_runs": {"correlation_precision": "With these settings, the correlated method runs partly below double precision."}, "structures": {"about": "r²SCAN's places in the smaller cell, in Å, of the atoms near the change, at the minimum and then at the saddle, where like atoms are paired by nearness. The saddle needn't lie beside the minimum, so the arrows needn't show a single hop, and an atom's periodic image may be nearer to the guest than the place that is shown. A star marks CCSD(T)'s region.", "unit_cell_ang": [[5.518, 0.0, 0.0], [0.0, 5.518, 0.0], [0.0, 0.0, 7.827]], "supercell_ang": [[-11.036, 0.0, 0.0], [0.0, 11.036, 0.0], [5.518, -5.518, -7.827]], "atoms": ["H* 0.00 0.00 0.00 → 0.70 0.17 -0.02", "O* -0.68 0.68 -0.05 → -0.48 0.53 -0.06", "O* 2.00 0.35 -0.02 → 1.89 0.30 0.01", "Ti* 0.90 2.09 0.07 → 0.84 2.14 0.07", "O* -0.36 -2.00 -0.01 → -0.44 -2.16 -0.03", "Ti* -2.09 -0.90 0.07 → -1.97 -0.84 0.06", "Sr* 0.86 -0.87 -2.07 → 0.81 -0.89 -2.07", "Sr* 0.85 -0.85 2.13 → 0.81 -0.86 2.13", "O 0.83 1.89 1.95 → 0.80 1.96 1.95", "O 0.88 1.97 -1.95 → 0.88 2.00 -1.96", "O -1.89 -0.83 1.94 → -1.86 -0.83 1.95", "O -1.97 -0.88 -1.95 → -1.95 -0.86 -1.96", "O 2.37 -2.38 0.03 → 2.35 -2.39 0.03", "Ti 3.51 -0.80 0.06 → 3.57 -0.86 0.06"]}, "run_times": ["r²SCAN single point, in the DFT code, 2 runs (81 atoms): 8 to 10 s each on 16 vCPUs (AMD EPYC).", "HSE06 single point, in the DFT code, 2 runs (81 atoms): 46 s each on 16 vCPUs (AMD EPYC).", "RPA+ single point on r²SCAN's orbitals, in the DFT code, 2 runs (81 atoms): 1,030 to 1,094 s each on 32 vCPUs (AMD EPYC).", "RPA+ single point on HSE06's orbitals, in the DFT code, 2 runs (81 atoms): 1,108 to 1,224 s each on 32 vCPUs (AMD EPYC).", "CCSD(T) within RPA+ single point on HSE06's orbitals, in the DFT code, 2 runs (81 atoms): 2,938 to 3,124 s each on 32 vCPUs (AMD EPYC)."]}